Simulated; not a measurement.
{"formula": "CsRbPbCl4", "space_group": "I4mm", "property": "effective masses", "method": {"name": "r²SCAN+rVV10 without spin–orbit coupling or phonons, as the bare bands' conductivity masses, averaged over each edge's carriers at 300 K", "program": "The DFT code and BoltzTraP2 26.3.1", "known_error": "Without spin–orbit coupling, masses in compounds of Tl, Pb, Bi, Po or At can be far off, and in our tests on two lead chalcogenides were about four times the measured ones or more."}, "notes": ["A carrier's mass is the harmonic mean over directions.", "The distance to the next band is the least at one k-point, among the states within 0.1 eV of the edge.", "Spin–orbit coupling on its heavy atoms can change the masses markedly.", "Values are capped at 50 mₑ. A heavier mass is only rough, and the interpolation's noise can make it far too light.", "Coordinates of k are in the reciprocal axes of the conventional cell.", "The remaining notes are on the crystal's structure and ground state.", "Without spin–orbit coupling, the gap in r²SCAN+rVV10 of a halide of Tl or Pb is typically about 10% too narrow.", "With spin–orbit coupling a gap in r²SCAN+rVV10 is usually too narrow, so it needn't be nearer the real one than the gap without."], "structure": {"cell": {"a": 5.574, "c": 16.872}, "sites": [["Cs", "2a", 0, 0, 0], ["Rb", "2a", 0, 0, 0.2771], ["Pb", "2a", 0, 0, 0.6382], ["Cl", "2a", 0, 0, 0.4667], ["Cl", "2a", 0, 0, 0.8042], ["Cl", "4b", 0, 0.5, 0.1462]], "relaxed_in": "r²SCAN+rVV10", "starting_structure": "a calculated one from the Alexandria database"}, "values": {"electron_mass_mₑ": 0.43, "electron_masses_by_direction_mₑ": {"in the ab plane": 0.29, "along c": 5.1}, "electron_density_of_states_mass_mₑ": 0.99, "effective_density_of_conduction_states_at_300_K_per_cm3": 2.5e+19, "conduction_bottom_at": "zone-boundary point k = (0.5, 0.5, 0)", "distance_to_the_next_conduction_band_eV": 0.0, "hole_mass_mₑ": 0.39, "hole_masses_by_direction_mₑ": {"in the ab plane": 0.26, "along c": "over 50"}, "hole_density_of_states_mass_mₑ": 1.2, "effective_density_of_valence_states_at_300_K_per_cm3": 3.1e+19, "valence_top_at": "zone-boundary point k = (0.5, 0.5, 0)", "distance_to_the_next_valence_band_eV": 1.56}, "ground_state": {"method": "r²SCAN+rVV10", "program": "dft", "energy_above_hull_meV_per_atom": 57, "magnetic_order": "none"}, "notes_on_the_results": {"notes": ["Holes, whose edge lies at the zone-boundary point k = (0.5, 0.5, 0): 0.26 mₑ in the ab plane and 5300 along c, with a harmonic mean of 0.39. Their density-of-states mass, with all bands and valleys, is 1.15 mₑ. At the edge's own wavevector, the next band lies 1.66 eV lower. Among the states within 0.1 eV of the edge, that vertical distance falls to about 1.56 eV."]}, "run_times": {"this_property": ["r²SCAN+rVV10 single point with band energies (7 atoms, 32 k-points, bands at 30 k-points): 12 s on 4 vCPUs (Intel Xeon).", "r²SCAN+rVV10 single point with band energies, 5 runs (7 atoms, 32 k-points): from 14 s (bands at 101 k-points) to 31 s (bands at 320 k-points) on 16 vCPUs (Intel Xeon), summing to 93 s.", "BoltzTraP2, band interpolation and Boltzmann transport (7 atoms, 3 bands, 528 irreducible k-points): 11 s on 4 vCPUs (AMD EPYC).", "Together these used 26 vCPU-minutes."]}}